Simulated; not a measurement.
{"formula": "Rb3Li2ScF9", "space_group": "P-3m1", "property": "relaxed structure and formation energy", "method": {"name": "r²SCAN", "program": "dft", "known_error": "On oxides and halides in our tests, it missed measured formation enthalpies by 0.07 eV per atom and volumes by 1% on average. Its competing phases and elements may have used any of our builds. Put on one zero, their energies agreed within 0.13 meV per atom in nine of ten, but about one magnetic run in fifty ended in another state."}, "notes": ["The hull is built from a list of measured and predicted phases of these elements, in the same method. Most of those were relaxed by a learned potential and then loosely by DFT, which in a few left the potential's cell as it was.", "In our tests the cohesive energies of 22 transition metals missed by 0.4 eV per atom on average, and a compound carries its elements' errors in proportion.", "The states at the Fermi level are averaged over about 0.1 eV.", "A label such as Rb1 counts that element's sites, in the structure's order.", "The formation energy is relative to bcc Rb, bcc Li, hcp Sc (ferromagnetic in r²SCAN, unlike the real metal; the moments lower that metal by about 40 meV per Sc atom) and F₂ molecules.", "Our list of phases has no other structure of this formula, so none was compared.", "r²SCAN can give a metal moments that are too large, or that the real one lacks, and can choose the wrong order."], "caution": "Some of these results are doubtful; see the notes after them.", "structure": {"cell": {"a": 5.782, "c": 7.326}, "sites": [["Rb", "1a", 0, 0, 0], ["Rb", "2d", "1/3", "2/3", 0.3193], ["Li", "2d", "1/3", "2/3", 0.81], ["Sc", "1b", 0, 0, 0.5], ["F", "3e", 0.5, 0, 0], ["F", "6i", 0.1644, 0.8356, 0.6596]], "relaxed_in": "r²SCAN", "before_relaxation": {"source": "a calculated one from the Alexandria database", "space_group": "P-3m1", "cell": {"a": 5.899, "c": 7.435}, "sites": [["Rb", "1a", 0, 0, 0], ["Rb", "2d", "1/3", "2/3", 0.3192], ["Li", "2d", "1/3", "2/3", 0.8126], ["Sc", "1b", 0, 0, 0.5], ["F", "3e", 0.5, 0, 0], ["F", "6i", 0.1629, 0.8371, 0.6591]]}}, "values": {"formation_energy_eV_per_atom": -3.19, "energy_above_hull_meV_per_atom": 40, "cohesive_energy_eV_per_atom": 4.35, "band_gap_eV": 0.0, "states_at_fermi_level_per_eV_per_atom": 0.24, "unenhanced_sommerfeld_coefficient_mJ_per_K2_per_mol_of_atoms": 0.56, "density_g_per_cm3": 3.81, "volume_Å3_per_atom": 14.14, "magnetic_order": "ferromagnetic", "kind_of_order_is_decided_in_this_method": false, "net_moment_μB_per_formula_unit": 1.0, "dimensions_of_bonding": 3, "is_polar": false, "nearest_neighbours_Å": {"Li–F": 2.02, "Sc–F": 2.02, "Rb–F": 2.87}, "neighbours": {"Rb1": "12 F (6 at 2.89 and 6 at 2.99 Å) [RbF₁₂ cuboctahedron]", "Rb2": "12 F (3 at 2.87, 6 at 2.90 and 3 at 3.01 Å) [RbF₁₂ cuboctahedron]", "Li": "6 F (3 at 2.02 and 3 at 2.17 Å) [LiF₆ octahedron, angles 83 to 93°]", "Sc": "6 F at 2.02 Å [ScF₆ octahedron]", "F1": "2 Li at 2.17 Å (180° apart) and 4 Rb (2 at 2.87 and 2 at 2.89 Å)", "F2": "1 Li at 2.02 Å, 1 Sc at 2.02 Å and 4 Rb (2 at 2.90, 1 at 2.99 and 1 at 3.01 Å)"}, "shortest_distances_of_other_pairs_Å": {"Rb–Li": 3.47, "Rb–Sc": 3.59}, "lowest_mixture_of_other_formulas": [{"formula": "Rb2LiScF6", "space_group": "Fm-3m", "share_of_atoms": 0.667, "formation_energy_eV_per_atom": -3.599, "structure_is_from": "the Materials Project"}, {"formula": "RbF2", "space_group": "I4/mmm", "share_of_atoms": 0.2, "formation_energy_eV_per_atom": -2.038, "structure_is_from": "Alexandria"}, {"formula": "LiF", "space_group": "Fm-3m", "share_of_atoms": 0.133, "formation_energy_eV_per_atom": -3.171, "structure_is_from": "the Materials Project"}], "energy_above_that_mixture_meV_per_atom": 40}, "notes_on_the_results": {"notes": ["DFT reaches this structure both by itself and after a learned potential has taken the relaxation's first steps. No distortion of lower symmetry was looked for, except any that an order of spins or orbitals brings, so the crystal may be unstable against one.", "Through its 6 F, Li shares corners with 3 Li (Li–F–Li 180°) and 3 Sc. Through its 6 F, Sc shares corners with 6 Li. That count leaves out Rb.", "The magnetic order is undecided, since the lowest states are too close to rank with confidence.", "Its Fermi level lies about 0.2 eV below a gap of about 7.0 eV, with 1 hole between them for every 15 atoms. The crystal's carriers and moments are those of holes in its anions' p bands. A functional without exact exchange spreads such holes too far, and so can a hybrid on the same symmetric structure. A real crystal would probably trap them, on single anions or in bonds between two, and not be a magnetic metal."]}, "run_times": {"relaxation_and_ground_state": ["The learned potential PET-MAD, first guess at the structure, which DFT may not use (15 atoms): 10 s on 4 vCPUs (Intel Xeon).", "r²SCAN single point, 5 runs (15 atoms): from 7 s (100 k-points, light settings) to 24 s (4×4×4 k-mesh, spin-polarised) on 4 vCPUs (Intel Xeon), summing to 65 s.", "r²SCAN single point, 8 runs (spin-polarised): from 4 s (30 atoms, 50 k-points, light settings) to 43 s (30 atoms, 72 k-points, light settings) on 16 vCPUs, summing to 2.8 min.", "r²SCAN relaxation, 2 runs (15 atoms, spin-polarised): 12 s (100 k-points, 6 steps) and 20 s (240 k-points, 7 steps) on 16 vCPUs (Intel Xeon).", "r²SCAN single point (30 atoms, 72 k-points, spin-polarised, light settings): 33 s on 16 vCPUs (Intel Xeon).", "r²SCAN single point with band energies, 2 runs (15 atoms, 486 k-points, spin-polarised): 13 s (bands at 6 k-points) and 30 s (bands at 131 k-points) on 16 vCPUs (Intel Xeon).", "Together these used 79 vCPU-minutes."]}}